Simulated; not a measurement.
{"material": "amorphous Y₇₁Si₂₉ oxynitride with 5% N", "family": "amorphous high-κ oxides", "design": {"base": "Y", "second": "Si", "second_percent": 29, "third": null, "third_percent": 0, "fourth": null, "fourth_percent": 0, "nitrogen": 5}, "nominal_atomic_percent": {"N": 3.08, "O": 58.53, "Si": 11.13, "Y": 27.26}, "method": "One cell of this glass, which learned potentials quenched from the melt and DFT then relaxed. One cell's values scatter about the glass's. Springs kept the hot anions from pairing. So fast a quench leaves more disorder than a real glass has, and the composition may really crystallise or unmix. VASP then calculated the cells in r²SCAN+rVV10 at one k-point, without spin. A cell counts as relaxed if no force is over 0.15 eV/Å. A learned potential proposes how the ions follow a strain or a field, and directions in which it slides are pinned. That can leave one cell's modulus a fifth too high. The moduli are Voigt's averages, an upper bound. Neighbours are counted within 1.32 times the cation's usual distance to its three nearest anions, and their means are over the cations. The mean bond length averages each kind of bond's median. The formation energy is from the elements' crystals and molecules, whose runs had their own cutoff and k-meshes, with no correction. The electrons' responses are plain r²SCAN's. The spectrum is of independent electrons on a finer mesh, with the empty bands raised by HSE06's shift. Tauc's line is fitted where α is 30,000 to 200,000 per cm, and no gap is given where it ends well below the cells' lowest transitions. The index is at 633 nm, from ε∞ in a finite field, with that spectrum's dispersion.", "check_against_measurements": {"summary": "Against measurements on dense films and bulk glasses of oxides and oxynitrides, this method's mean error, and its root-mean-square error in a change, were: density 1% low and 5% (45 cases); Young's modulus 18% low and 21% (29 cases); index 1% high and 3% (34 cases); dielectric constant κ 3% low and 37% (76 cases); Tauc gap 13% low and 23% (31 cases, and 1 with no value). Over amorphous materials of all sorts, they were 1% high and 2% for 50 bond lengths, and 1% high and 13% for 53 coordination numbers. No formation energy or thermal conductivity was compared.", "properties": {"density": {"bar": "met", "least_change_taken_as_resolved": "12%"}, "Young's modulus": {"bar": "missed, with an error in a change of 21% (23% among films), against a bar of 11% and 64% for predicting no change", "least_change_taken_as_resolved": "26%"}, "refractive index": {"bar": "missed, with an error in a change of 4.1% among films, against a bar of 3.5% and 19% for predicting no change", "least_change_taken_as_resolved": "7%"}, "dielectric constant κ": {"bar": "missed, with an error in a change of 37% (45% among films), against a bar of 15% and 90% for predicting no change", "least_change_taken_as_resolved": "57%"}, "Tauc gap": {"bar": "missed, with an error in a change of 23%, against a bar of 9% and 39% for predicting no change", "least_change_taken_as_resolved": "26%"}, "mean bond length": {"bar": "missed, with an error in a change of 2.7% among films, against a bar of 2% and 22% for predicting no change", "least_change_taken_as_resolved": "4%"}, "mean coordination number": {"bar": "missed, with an error in a change of 13% (15% among films), against a bar of 10% and 69% for predicting no change", "least_change_taken_as_resolved": "17%"}}}, "atoms_in_the_cell": {"N": 3, "O": 58, "Si": 11, "Y": 27}, "density_g_per_cm3": 4.623, "youngs_modulus_gpa": 112.02, "mean_coordination": 5.789, "mean_bond_length_angstrom": 2.177, "formation_energy_ev_per_atom": -3.529, "static_dielectric_constant": 15.253, "refractive_index": 1.906, "tauc_gap_ev": 4.917, "bulk_modulus_gpa": 94.317, "shear_modulus_gpa": 43.017, "electronic_dielectric_constant": 3.54, "hse06_gap_between_levels_at_gamma_ev": 4.919, "failures": [], "structure_from_the_learned_potential": {"cubic_cell_side_angstrom": 10.985, "positions_angstrom": {"N": [[2.664, 6.13, 7.919], [9.734, 1.201, 10.18], [5.057, 8.043, 7.08]], "O": [[1.754, 2.203, 0.797], [10.96, 6.674, 7.357], [9.501, 2.728, 4.701], [6.147, 5.709, 2.769], [2.551, 9.974, 4.522], [6.879, 7.581, 1.156], [8.778, 3.666, 8.875], [3.781, 2.038, 3.106], [0.692, 10.64, 6.115], [0.611, 1.937, 7.479], [8.978, 6.406, 10.734], [3.052, 5.195, 2.44], [3.976, 1.293, 10.706], [5.958, 5.56, 5.209], [9.746, 9.077, 9.526], [3.301, 4.811, 10.384], [3.463, 7.929, 0.871], [3.833, 3.416, 7.815], [0.406, 4.842, 5.032], [8.485, 8.059, 7.017], [6.566, 2.81, 2.951], [5.452, 10.307, 2.134], [8.318, 5.106, 6.68], [5.367, 4.087, 0.847], [6.822, 1.935, 0.432], [6.054, 1.391, 8.889], [4.076, 9.436, 9.362], [3.288, 4.912, 5.302], [4.494, 7.473, 3.832], [9.115, 5.099, 3.845], [1.534, 8.669, 8.073], [5.473, 2.681, 5.186], [6.263, 4.623, 8.44], [8.738, 10.917, 6.824], [10.706, 3.836, 10.954], [5.139, 10.774, 5.783], [7.392, 2.741, 6.935], [0.347, 6.268, 2.202], [9.535, 8.2, 2.335], [2.055, 7.64, 5.821], [5.605, 7.226, 9.682], [1.584, 0.068, 10.273], [6.548, 9.54, 8.758], [1.227, 8.355, 3.29], [8.001, 4.092, 1.234], [9.159, 0.501, 2.198], [2.6, 10.885, 1.664], [0.3, 10.812, 3.618], [0.16, 3.362, 2.785], [1.184, 4.194, 8.797], [7.19, 7.761, 4.275], [2.911, 0.588, 7.222], [10.568, 8.725, 5.166], [7.442, 10.639, 4.289], [7.741, 9.968, 0.259], [1.225, 6.314, 10.27], [0.577, 8.728, 0.821], [1.808, 2.028, 5.279]], "Si": [[5.934, 6.73, 4.045], [6.634, 3.232, 1.375], [2.569, 0.831, 0.354], [0.893, 9.586, 4.538], [10.353, 3.999, 4.075], [1.525, 7.219, 7.3], [2.202, 5.381, 9.335], [1.515, 1.005, 6.52], [5.242, 8.492, 8.695], [0.137, 7.884, 2.109], [7.666, 4.123, 7.8]], "Y": [[9.983, 10.295, 0.306], [8.416, 6.163, 1.835], [4.49, 4.006, 3.598], [9.404, 0.486, 4.54], [7.82, 8.102, 10.036], [4.754, 5.73, 7.071], [4.973, 6.398, 0.78], [10.226, 9.339, 7.476], [5.813, 10.941, 10.627], [8.276, 1.317, 8.49], [1.422, 4.619, 1.1], [10.185, 5.346, 9.42], [3.6, 9.177, 2.613], [4.933, 1.667, 6.988], [2.12, 8.699, 10.259], [1.909, 3.888, 6.667], [6.932, 9.388, 6.224], [1.746, 1.486, 3.11], [4.898, 3.2, 9.82], [0.613, 2.127, 9.655], [7.429, 3.744, 4.942], [7.512, 9.433, 2.393], [5.53, 0.873, 3.795], [2.076, 6.259, 4.065], [9.352, 2.387, 1.038], [9.39, 6.758, 5.637], [3.389, 9.481, 6.529]]}}, "structure_relaxed_by_dft": {"cubic_cell_side_angstrom": 10.974, "positions_angstrom": {"N": [[2.675, 6.153, 7.922], [9.724, 1.191, 10.172], [5.074, 8.032, 7.046]], "O": [[1.731, 2.198, 0.787], [10.957, 6.648, 7.359], [9.497, 2.727, 4.694], [6.149, 5.702, 2.768], [2.563, 9.966, 4.52], [6.867, 7.575, 1.144], [8.801, 3.652, 8.867], [3.765, 2.035, 3.108], [0.699, 10.616, 6.105], [0.565, 1.93, 7.466], [8.969, 6.397, 10.726], [3.055, 5.2, 2.43], [3.972, 1.294, 10.693], [5.952, 5.547, 5.207], [9.737, 9.055, 9.519], [3.335, 4.824, 10.373], [3.461, 7.927, 0.861], [3.832, 3.429, 7.815], [0.404, 4.853, 5.028], [8.483, 8.038, 7.02], [6.552, 2.796, 2.962], [5.442, 10.299, 2.122], [8.315, 5.101, 6.679], [5.341, 4.066, 0.882], [6.801, 1.93, 0.434], [6.056, 1.391, 8.891], [4.052, 9.421, 9.297], [3.286, 4.913, 5.299], [4.487, 7.466, 3.83], [9.103, 5.097, 3.839], [1.51, 8.673, 8.066], [5.462, 2.68, 5.187], [6.279, 4.606, 8.46], [8.731, 10.9, 6.804], [10.696, 3.841, 10.935], [5.136, 10.769, 5.79], [7.385, 2.731, 6.932], [0.336, 6.263, 2.198], [9.519, 8.2, 2.333], [2.047, 7.647, 5.814], [5.583, 7.214, 9.664], [1.587, 0.064, 10.244], [6.545, 9.533, 8.754], [1.229, 8.347, 3.29], [7.991, 4.087, 1.247], [9.161, 0.51, 2.199], [2.596, 10.875, 1.658], [0.309, 10.797, 3.611], [0.169, 3.373, 2.775], [1.211, 4.185, 8.794], [7.188, 7.749, 4.272], [2.898, 0.614, 7.211], [10.553, 8.706, 5.158], [7.426, 10.624, 4.281], [7.733, 9.959, 0.259], [1.236, 6.308, 10.265], [0.578, 8.726, 0.825], [1.777, 2.038, 5.268]], "Si": [[5.93, 6.719, 4.046], [6.628, 3.224, 1.387], [2.56, 0.832, 0.345], [0.901, 9.573, 4.544], [10.346, 4.0, 4.068], [1.524, 7.22, 7.297], [2.222, 5.382, 9.327], [1.493, 1.012, 6.512], [5.242, 8.48, 8.664], [0.132, 7.881, 2.111], [7.678, 4.109, 7.802]], "Y": [[9.968, 10.284, 0.31], [8.401, 6.158, 1.835], [4.488, 4.001, 3.586], [9.397, 0.481, 4.526], [7.804, 8.086, 10.026], [4.768, 5.718, 7.086], [4.955, 6.379, 0.782], [10.206, 9.326, 7.473], [5.81, 10.93, 10.625], [8.28, 1.3, 8.48], [1.419, 4.623, 1.098], [10.186, 5.354, 9.406], [3.589, 9.167, 2.608], [4.933, 1.668, 6.995], [2.111, 8.694, 10.245], [1.9, 3.894, 6.654], [6.931, 9.368, 6.206], [1.727, 1.488, 3.101], [4.906, 3.193, 9.827], [0.602, 2.128, 9.638], [7.422, 3.744, 4.938], [7.5, 9.424, 2.392], [5.512, 0.866, 3.802], [2.087, 6.267, 4.059], [9.353, 2.39, 1.03], [9.401, 6.744, 5.624], [3.387, 9.485, 6.546]]}}, "run_times": ["melt and quench on the learned potential PET-MAD-S 1.6 (with VASP's single points, to correct its pressure), 6 runs (99 atoms): 5,927 to 10,816 s each on 4 vCPUs (AMD EPYC).", "r²SCAN+rVV10 relaxation in VASP, 6 runs (99 atoms): 338 to 699 s each on 16 vCPUs (AMD EPYC, Intel Xeon).", "r²SCAN response to a field in VASP, 4 runs (99 atoms): 802 to 1,800 s each on 16 vCPUs (AMD EPYC).", "r²SCAN+rVV10 force constants in VASP, 4 runs (99 atoms): 264 to 670 s each on 16 vCPUs (AMD EPYC).", "r²SCAN+rVV10 elastic constants in VASP, 6 runs (99 atoms): 680 to 1,207 s each on 16 vCPUs (AMD EPYC, Intel Xeon).", "HSE06 levels in VASP, 4 runs (99 atoms): 138 to 338 s each on 16 vCPUs (AMD EPYC).", "r²SCAN optical spectrum in VASP, 4 runs (99 atoms): 454 to 1,057 s each on 16 vCPUs (AMD EPYC, Intel Xeon)."]}